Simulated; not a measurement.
{"formula": "Rb2LiMnCl5", "space_group": "Cmc2_1", "property": "orbital make-up of the electronic states", "method": {"name": "r²SCAN+U+rVV10 (U = 1.7 eV on Mn), with Löwdin's projections of the states", "program": "our DFT code", "known_error": "In our tests on eleven compounds of Cr to Ni, VASP's U, which acts on other orbitals than our DFT code's, gave the d states 1 to 9 points more of the valence edge, in one made the lowest empty state another band's, and moved the d states' centre up by up to 0.4 eV and the anion's p down by up to 0.6 in the five where those were compared, while another choice of orbitals often changes a share by 10 to 60% of itself."}, "notes": ["Our DFT code projects the states on free atoms' orbitals, made orthogonal by Löwdin's method, and our own script averages over energy, so counts and shares are approximate.", "A shell's centre is the mean energy of the middle 80% of its filled states, over all its element's atoms, and its marks are the means around their 10% and 90% points. Its count includes its share of the bonds, so a formally empty shell has one too.", "Energies are from the valence-band top, and states are counted down to −12 eV, or −17 for Rb 4p and Cl 3p. A shell may have gaps between its marks, so its centre is a mean and needn't be a level. Weight in a distant band can pull a mark far out, and the centre too.", "The U lowers the filled states of the shell that it acts on and raises the empty ones, so these figures depend on its size.", "The shares of the highest filled and the lowest empty state are means over any states that are degenerate with them. Those within 0.3 eV can differ, since a flatter band nearby can outweigh that state.", "The rest of the states lies in shells that aren't named, such as most elements' outer s, or in no orbital, as between the atoms. Most metals' empty p shells aren't projected on, so their neighbours' counts and shares take in part of that weight.", "These states are calculated without spin–orbit coupling, which would split Rb 4p.", "The remaining notes are on the crystal's structure and ground state.", "In our tests on five chlorides and bromides, the gap in r²SCAN with a U was up to 1.5 eV too narrow.", "r²SCAN+U+rVV10 can choose the wrong magnetic order, or give one to a crystal that really has none."], "structure": {"cell": {"a": 4.126, "b": 18.511, "c": 12.539}, "sites": [["Rb", "4a", 0, 0.124, 0], ["Rb", "4a", 0, 0.1206, 0.3783], ["Li", "4a", 0, 0.2304, 0.6724], ["Mn", "4a", 0, 0.4127, 0.2145], ["Cl", "4a", 0, 0.0392, 0.6373], ["Cl", "4a", 0, 0.3019, 0.322], ["Cl", "4a", 0, 0.3118, 0.0632], ["Cl", "4a", 0, 0.3511, 0.6867], ["Cl", "4a", 0, 0.4849, 0.3763]], "relaxed_in": "r²SCAN+U+rVV10 (U = 1.7 eV on Mn)", "starting_structure": "a calculated one from the Alexandria database"}, "values": {"filled_shells": {"Rb 4p": {"electrons_per_atom": 6.0, "centre_eV": -8.83, "lower_mark_eV": -9.0, "upper_mark_eV": -8.7}, "Mn 3d": {"electrons_per_atom": 5.2, "centre_eV": -2.79, "lower_mark_eV": -3.9, "upper_mark_eV": -0.8}, "Cl 3p": {"electrons_per_atom": 5.7, "centre_eV": -1.76, "lower_mark_eV": -3.4, "upper_mark_eV": -0.8}}, "shares_within_0.3_eV_of_the_valence_band_top_percent": {"Cl 3p": 66, "Mn 3d": 32, "the rest": 2}, "shares_within_0.3_eV_of_the_conduction_band_bottom_percent": {"Mn 3d": 85, "Cl 3p": 4, "the rest": 11}, "shares_of_the_highest_filled_state_percent": {"Cl 3p": 67, "Mn 3d": 31, "the rest": 2}, "shares_of_the_lowest_empty_state_percent": {"Mn 3d": 79, "Cl 3p": 5, "the rest": 16}}, "ground_state": {"method": "r²SCAN+U+rVV10", "program": "our DFT code", "energy_above_hull_meV_per_atom": 57, "magnetic_order": "antiferromagnetic"}, "notes_on_the_results": {"notes": ["The highest energy at which Rb 4p holds most of the states is −8.66 eV, and the next band begins 4.45 eV above that."]}, "run_times": {"this_property": ["Our DFT code, r²SCAN+U+rVV10 single point with density of states (36 atoms, 3×3×3 k-mesh, 210-point k-mesh for the density of states, spin-polarised): 10 min on 16 vCPUs (Intel Xeon)."]}}